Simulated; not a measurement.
{"formula": "La2TiPt3Ge4", "space_group": "P-4m2", "property": "optical response and colour of a metal", "method": {"name": "r²SCAN", "program": "dft", "known_error": "In our tests on 21 metals, its reflectance near 633 nm missed the measured one by 4 percentage points in the median, but by 19 to 28 in copper, TiN and AuAl₂, and in an earlier test by 38 in VN."}, "notes": ["The spectrum is that of independent particles, without local fields or spin–orbit coupling. The free electrons' damping isn't calculated, but taken as 0.1 eV. The transitions between bands are smeared by 0.1 eV, and their lifetimes, which would smooth peaks and dips, are left out.", "A reflectance is a flat surface's at normal incidence, and the colour is that of its mirror reflection in daylight. They and ε are means over polarisations. The film is free-standing and has that mean ε, and the sunlight is AM1.5G. The sphere is far smaller than the wavelength, and a value for a range is a mean over photon energy.", "r²SCAN misplaces the f levels of La, so the transitions from or to them are unreliable.", "The lowest plasmon is taken as the first energy at which ε₁ rises through zero with an ε₂ under 2, or under 5 if that zero is sharp. The strongest peak of energy loss can lie far higher. Over 8 eV ε₁ often grazes zero, so the plasmon can be many eV wide, and another zero could have counted. Its energy hasn't been tested against measurement."], "values": {"unscreened_plasma_energy_of_free_electrons_eV": 3.06, "least_unscreened_plasma_energy_over_polarisations_eV": 1.02, "polarisation_of_plasmon_and_onset": "across c", "lowest_plasmon_eV": 15.21, "interband_onset_eV": null, "reflectance_percent": {"450 nm": 44, "550 nm": 51, "633 nm": 54, "650 nm": 55}, "permittivity_at_633_nm": {"ε1": -0.47, "ε2": 20}, "interband_ε2": {"0.5 eV": 39, "0.75 eV": 30, "1 eV": 27, "1.25 eV": 22, "1.5 eV": 27, "2 eV": 19, "3 eV": 11, "5 eV": 8.8}, "plasmonic_quality_−ε1/ε2_at_633_nm": 0.02, "colour_CIELAB": {"L*": 77, "a*": 0, "b*": 7, "C*": 7}, "sunlight_absorbed_by_an_opaque_piece_percent": 46, "daylight_through_a_10_nm_film_percent": 27, "width_of_hyperbolic_range_eV": 0.0, "absorption_of_a_small_sphere_in_water_um2_per_um3": {"400 to 700 nm": 17, "700 to 1350 nm": 5.2}, "mean_interband_ε2_from_800_to_2500_nm": 27}, "structure": {"cell": {"a": 4.301, "c": 10.653}, "sites": [["La", "2g", 0, 0.5, 0.2596], ["Ti", "1a", 0, 0, 0], ["Pt", "1b", 0.5, 0.5, 0], ["Pt", "2g", 0, 0.5, 0.622], ["Ge", "1c", 0.5, 0.5, 0.5], ["Ge", "1d", 0, 0, 0.5], ["Ge", "2g", 0, 0.5, 0.8615]], "relaxed_in": "r²SCAN", "starting_structure": "a calculated one from the Alexandria database"}, "ground_state": {"method": "r²SCAN", "program": "dft", "energy_above_hull_meV_per_atom": 46, "magnetic_order": "none"}, "notes_on_the_results": {"notes": ["The free electrons' plasma energy is 3.06 eV (3.7 across c and 1.0 along c). The plasmon is given for light polarised across c, where the crystal conducts best. That polarisation's ε₁ first rises through zero at 1.21 eV, but with an ε₂ of 20 that is too damped to count as a plasmon. The lowest zero that is sharp, or has little loss, is the plasmon at 15.21 eV.", "For light polarised across c, the ε₂ of the transitions between bands is already over 1 at 0.3 eV, the lowest energy that is looked at, so no onset is given. A clear window, in which it stays under 1 just above the plasmon, is looked for only where the plasmon lies under 5 eV.", "At 633 nm, by axis, ε is −1.3 + 21i across c and 1.3 + 18i along c. Depending on the polarisation, it reflects 56% across c and 51% along c, a contrast of 5 points.", "The absorption of a small sphere of it in water has no strong, clear peak between 0.5 and 5 eV, but rises to 51 μm² per μm³ by 5 eV. The sphere's plasmon needs ε₁ near −3.5 and a small ε₂.", "From 0.3 eV, the lowest energy that is looked at, to 1.21 eV, ε₁ is negative for one polarisation and positive for another, and that is the widest of several such stretches. But to count as hyperbolic it has to be larger in size than ε₂ in both, and no such range is 0.05 eV wide. Within that stretch it comes nearest at 0.52 eV, where ε is −43 + 47i across c and 27 + 37i along c."]}, "run_times": {"this_property": ["r²SCAN single point with independent-particle optics (10 atoms, 294 k-points, 147-point k-mesh for the optics, 174 bands, k·p interpolation between the k-points): 94 s on 4 vCPUs (AMD EPYC)."]}}